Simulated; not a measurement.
{"formula": "AuInS2", "space_group": "Ibam", "property": "effective masses", "method": {"name": "r²SCAN+rVV10 without spin–orbit coupling or phonons, as the bare bands' conductivity masses, averaged over each edge's carriers at 300 K", "program": "The DFT code and BoltzTraP2 26.3.1", "known_error": "In our tests against HSE06 with spin–orbit coupling, r²SCAN's mean masses were 8% off for the electrons of 12 semiconductors and 13% off for the holes of nine, which were mostly too light."}, "notes": ["The layers lie in the ac plane.", "A carrier's mass is the harmonic mean over directions.", "The distance to the next band is the least at one k-point, among the states within 0.1 eV of the edge.", "Spin–orbit coupling on its heavy atoms can change the masses markedly.", "Coordinates of k are in the reciprocal axes of the conventional cell.", "The remaining notes are on the crystal's structure and ground state.", "The gap in r²SCAN+rVV10 is typically 20 to 30% too narrow, by our tests."], "values": {"electron_mass_mₑ": 0.41, "electron_masses_by_direction_mₑ": {"along a": 0.4, "along c": 0.42, "along b": 0.42}, "electron_mass_within_layers_mₑ": 0.41, "electron_density_of_states_mass_mₑ": 0.61, "effective_density_of_conduction_states_at_300_K_per_cm3": 1.2e+19, "conduction_bottom_at": "near k = (0, 0.19, 0)", "distance_to_the_next_conduction_band_eV": 0.11, "hole_mass_mₑ": 0.53, "hole_masses_by_direction_mₑ": {"along c": 0.3, "along b": 0.6, "along a": 1.5}, "hole_mass_within_layers_mₑ": 0.5, "hole_density_of_states_mass_mₑ": 0.62, "effective_density_of_valence_states_at_300_K_per_cm3": 1.2e+19, "valence_top_at": "zone-boundary point k = (0, 1, 0)", "distance_to_the_next_valence_band_eV": 1.15}, "structure": {"cell": {"a": 6.471, "b": 8.847, "c": 6.653}, "sites": [["Au", "4c", 0, 0, 0], ["In", "4b", 0.5, 0, 0.25], ["S", "8j", 0.2056, 0.351, 0]], "relaxed_in": "r²SCAN+rVV10", "starting_structure": "a calculated one from the Alexandria database"}, "ground_state": {"method": "r²SCAN+rVV10", "program": "dft", "energy_above_hull_meV_per_atom": 29, "magnetic_order": "none"}, "notes_on_the_results": {"notes": ["The remaining notes are on the crystal's structure and ground state.", "The crystal lies 29 meV per atom above another structure of this formula, one from OQMD in space group R-3m."]}, "run_times": {"this_property": ["r²SCAN+rVV10 single point with band energies, 2 runs (8 atoms, 48 k-points): 5 s (bands at 1 k-point) and 12 s (bands at 58 k-points) on 4 vCPUs (AMD EPYC).", "r²SCAN+rVV10 single point with band energies, 5 runs (8 atoms, 48 k-points): from 9 s (bands at 320 k-points) to 12 s (bands at 222 k-points) on 16 vCPUs (AMD EPYC), summing to 53 s.", "BoltzTraP2, band interpolation and Boltzmann transport (8 atoms, 3 bands, 781 irreducible k-points): 22 s on 4 vCPUs (AMD EPYC).", "Together these used 17 vCPU-minutes."]}}